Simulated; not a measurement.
{"formula": "K2Li14Pb3O14", "space_group": "Immm", "property": "effective masses", "method": {"name": "r²SCAN without spin–orbit coupling or phonons, as the bare bands' conductivity masses, averaged over each edge's carriers at 300 K", "program": "The DFT code and BoltzTraP2 26.3.1", "known_error": "We have no test on bands as narrow as its holes', whose masses depend strongly on the functional, and whose real carriers often hop as small polarons, while in our tests the electrons' masses of 12 semiconductors were 8% off HSE06's."}, "notes": ["A carrier's mass is the harmonic mean over directions.", "The distance to the next band is the least at one k-point, among the states within 0.1 eV of the edge.", "Coordinates of k are in the reciprocal axes of the conventional cell.", "The remaining notes are on the crystal's structure and ground state.", "The gap in r²SCAN is typically 20 to 30% too narrow, by our tests."], "values": {"electron_mass_mₑ": 0.6, "electron_masses_by_direction_mₑ": {"along a": 0.46, "along b": 0.7, "along c": 0.72}, "electron_density_of_states_mass_mₑ": 0.59, "effective_density_of_conduction_states_at_300_K_per_cm3": 1.1e+19, "conduction_bottom_at": "Γ", "distance_to_the_next_conduction_band_eV": 1.06, "hole_mass_mₑ": 4.0, "hole_masses_by_direction_mₑ": {"along a": 2.2, "along c": 5.1, "along b": 8.4}, "hole_density_of_states_mass_mₑ": 6.3, "effective_density_of_valence_states_at_300_K_per_cm3": 3.9e+20, "valence_top_at": "zone-boundary point k = (0.5, 0.5, 0.5)", "distance_to_the_next_valence_band_eV": 0.0}, "structure": {"cell": {"a": 7.247, "b": 7.946, "c": 12.783}, "sites": [["K", "4e", 0.2548, 0, 0], ["Li", "4g", 0, 0.3422, 0], ["Li", "8l", 0, 0.3553, 0.2699], ["Li", "16o", 0.2271, 0.3432, 0.1341], ["Pb", "2c", 0.5, 0.5, 0], ["Pb", "4i", 0, 0, 0.2277], ["O", "4f", 0.2044, 0.5, 0], ["O", "8l", 0, 0.1873, 0.3728], ["O", "8l", 0, 0.2162, 0.127], ["O", "8m", 0.292, 0, 0.2494]], "relaxed_in": "r²SCAN", "starting_structure": "a calculated one from the Materials Project"}, "ground_state": {"method": "r²SCAN", "program": "dft", "energy_above_hull_meV_per_atom": 0, "magnetic_order": "none"}, "run_times": {"this_property": ["r²SCAN single point with band energies, 5 runs (33 atoms, 32 k-points): from 16 s (bands at 33 k-points) to 36 s (bands at 320 k-points) on 16 vCPUs (AMD EPYC), summing to 2.3 min.", "BoltzTraP2, band interpolation and Boltzmann transport (33 atoms, 10 bands, 413 irreducible k-points): 6 s on 4 vCPUs (AMD EPYC).", "Together these used 38 vCPU-minutes."]}}